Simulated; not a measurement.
{"subject": "Segregation of Zr in place of Al to the Σ3 (111)[1-10] symmetric tilt boundary of RhAl (CsCl type)", "series": ["Guests in place of Al at the Σ3 (111)[1-10] symmetric tilt boundary of RhAl (CsCl type), in which the guest changes", "Zr in place of Al at the grain boundaries of RhAl (CsCl type), in which the boundary changes"], "method": "Plane-wave PAW r²SCAN, at a cutoff of 450 eV, with no spin–orbit coupling, zero-point energy or entropy. The periodic cell has 112 sites and one guest for every 0.61 nm² of the boundary, 8.4 Å from its images. Its size is fixed, and its second boundary, whose atoms are held, is 12.4 Å away. The learned potential PET-MAD proposed forms at the boundary from 20 starts. r²SCAN relaxed 2 of those forms, mostly the likeliest to be lowest. The perfect crystal, in a cell of 128 sites, was searched likewise. Throughout, the perfect crystal included, the guest replaces one Al atom. It may prefer another sort of site, which isn't compared here. A guest beside a vacancy wasn't tried, and a large one may lie lower there. Relaxations ran to 0.015 eV/Å, looser than the program's default, on 6 k-points with a Gaussian smearing of 0.25 eV. Each energy is a single point on 39 k-points, at a smearing of 0.15 eV, with a search for lower electronic states, extrapolated to no smearing. In those the program solves a few k-points and interpolates to the rest, which isn't its default, and the search's trials take a coarser mesh. The other cells' meshes are about as dense. The other methods are such single points on r²SCAN's lowest structures, scaled to their own volume of RhAl: PBEsol (360 eV, lengths × 0.9977) and RPBE (360 eV, lengths × 1.0142). Neighbours are an element's atoms up to 1.25 times as far as its nearest. A Bader charge is left out where the program warned that the basins are ill-defined. A segregation energy is a form's energy less that of the guest's lowest form in the perfect crystal, so a negative one means that the boundary binds it. Whether the guest would dissolve or precipitate isn't tested.", "known_errors": "In our tests on 6 cases in conducting compounds, twice the area moved the lowest segregation energy by 0.03 eV on average (3% of the mean size, and at most 0.05 eV), and the change in the work of separation by 0.02 eV on average (2% of the mean size, and at most 0.03 eV). Harder searches on other potentials found a form over 0.05 eV lower, in the bulk or at the boundary, in 1 of 20 random cases, and on the faces in 1 of 20. The wider cells were of NiAl, RuAl and TiN, the searches were in those, ZrN and TaN, and neither had a silicide or an antisite.", "lab_check": "Too few measurements could be compared to pass or fail our segregation energies in conducting compounds. Against the only one, a loosely measured free energy in NiAl, r²SCAN bound the guest too strongly, by 438% of the measured size.", "clean_boundary": {"method": "r²SCAN", "crystal": "CsCl type", "sigma": 3, "disorientation_deg": 60.0, "energy_J_m2": 1.667, "excess_volume_A": 0.4, "work_of_separation_J_m2": 3.26, "roomiest_hole_radius_A": 2.08, "roomiest_hole_radius_in_the_bulk_A": 1.67, "repeat_in_coincidence_cells": 1, "found_by": "A search of 989 trials on interatomic potentials, ranked by the learned PET-MAD, varied the grains' slide, the boundary's number of atoms and its repeat, at the crystal's composition. r²SCAN relaxed the lowest candidates, and this is the lowest of those that ended soundly, or the simplest that ties with it."}, "in_the_perfect_crystal": [{"form": "in place of Al", "r²SCAN": {"site_without_the_guest": {"neighbours": "8 Rh at a mean 2.58 Å and 6 Al at a mean 2.98 Å", "Voronoi_volume_A3": 13.2}, "guest_to_neighbours_A": {"Rh": [2.65, 2.65, 2.65, 2.65, 2.65, 2.65, 2.65, 2.65], "Al": [3.02, 3.02, 3.02, 3.02, 3.02, 3.02]}, "guest_Voronoi_volume_A3": 14.1, "largest_move_of_the_host_A": 0.07, "guest_Bader_charge_e": 1.69}}], "at_the_boundary": [{"form": "in place of Al, 2.7 Å from the plane (the tightest site)", "such_places_per_nm2": 13.02, "r²SCAN": {"site_without_the_guest": {"neighbours": "8 Rh at a mean 2.61 Å and 6 Al at a mean 2.93 Å", "Voronoi_volume_A3": 13.3}, "guest_to_neighbours_A": {"Rh": [2.61, 2.61, 2.61, 2.68, 2.68, 2.68, 2.73, 2.75], "Al": [2.92, 2.92, 2.92, 3.05, 3.05, 3.06]}, "guest_Voronoi_volume_A3": 14.2, "largest_move_of_the_host_A": 0.09, "segregation_energy_eV": -0.31}}, {"form": "in place of Al, 1.2 Å from the plane (the roomiest site)", "such_places_per_nm2": 13.02, "r²SCAN": {"site_without_the_guest": {"neighbours": "4 Al at a mean 2.75 Å and 7 Rh at a mean 2.60 Å", "Voronoi_volume_A3": 13.6}, "guest_to_neighbours_A": {"Al": [2.55, 2.97, 2.97, 2.97], "Rh": [2.62, 2.63, 2.63, 2.63, 2.76, 2.76, 2.76]}, "guest_Voronoi_volume_A3": 15.2, "largest_move_of_the_host_A": 0.23, "segregation_energy_eV": 0.13}}], "lowest_form": {"segregation_energy_eV": {"r²SCAN": -0.31, "PBEsol": -0.29, "RPBE": -0.28}, "agreement": "The methods agree on the sign. In r²SCAN, PBEsol and RPBE the boundary binds the guest. They span 0.03 eV, or 10% of the largest."}, "cohesion": {"method": "The cell is parted at a weak cut, though not the weakest, by 13 Å of vacuum, with a dipole correction, and relaxed. The change in the work of separation is the guest's energy on the faces less that in its lowest form at the boundary (Rice and Wang's measure), so a positive one strengthens it and a negative one embrittles it. This is ideal brittle parting, with no plasticity, and it matters only as far as the guest gathers there. r²SCAN relaxed 4 of the potential's forms on the faces.", "lab_check": "Too few measurements could be compared to pass or fail our changes to cohesion in conducting compounds. r²SCAN had the right sign for 0 of 2 guests that mechanical tests find to strengthen NiAl's boundaries, or for 2 of 2 with the guest left where the cut finds it. No other compound was checked.", "doubts": ["Some of these results are doubtful; see the notes after them."], "with_the_guest_in_its_lowest_form_on_or_just_under_either_face": {"form": "in place of Al, 0.3 Å beyond the outermost plane of a face that ends in Al", "r²SCAN": {"site_without_the_guest": {"neighbours": "4 Rh at a mean 2.57 Å and 3 Al at a mean 2.86 Å"}, "guest_to_neighbours_A": {"Rh": [2.65, 2.65, 2.65, 2.74], "Al": [3.03, 3.03, 3.03]}, "largest_move_of_the_host_A": 0.07, "guest_Bader_charge_e": 1.58, "change_in_work_function_eV": -0.87, "segregation_energy_eV": -1.17}, "change_in_work_of_separation_eV_per_guest": {"r²SCAN": -0.87, "PBEsol": -0.73, "RPBE": -0.67}, "at_this_coverage": {"r²SCAN": {"J_m2": -0.23, "percent_of_the_clean_work": -7.0}}, "agreement": "The methods agree on the sign. In r²SCAN, PBEsol and RPBE it lowers the work of this parting, which may not be the easiest. They span 0.20 eV, or 23% of the largest.", "on_another_form": "In PBEsol and RPBE the change is that of another of r²SCAN's forms there, which lies lower in those methods."}, "with_the_guest_left_where_that_cut_finds_it": "That cut misses the guest, which stays 1.3 Å under a face.", "notes_on_the_results": {"doubts": ["So its faces are metastable, and the value of a guest that disturbs them is unsure by up to about 0.3 eV."]}}, "structure": {"about": "The lowest form at the boundary, relaxed in r²SCAN, in Å, from the guest outwards. The boundary is normal to z.", "cell": [[8.425, 0.0, 0.0], [4.212, 7.296, 0.0], [0.0, 0.0, 24.867]], "atoms": "Zr 0.00 0.00 0.00; Rh 0.00 2.49 0.78; Rh -2.15 -1.24 0.79; Rh 2.15 -1.24 0.79; Rh 0.00 -2.48 -1.01; Rh 2.15 1.24 -1.01; Rh -2.15 1.24 -1.01; Rh 0.00 0.00 -2.73; Rh 0.00 0.00 2.75; Al 0.00 -2.51 1.49; Al 2.17 1.25 1.49; Al -2.17 1.25 1.49; Al 2.12 -1.22 -1.82; Al -2.12 -1.22 -1.82; Al 0.00 2.45 -1.82; Al -2.11 -3.64 -0.04; Al -4.21 -0.01 -0.04; Al 0.00 -2.43 -3.55; Al -2.11 1.22 -3.56; Al 2.11 1.22 -3.56; Al 2.10 1.21 3.94; Al -2.10 1.21 3.94; Al 0.00 -2.43 3.94; Rh 4.21 2.43 0.72; Rh -4.21 -2.43 -1.00; Rh -2.11 -3.64 -2.70; Rh -4.21 0.00 -2.70; Rh 4.21 0.01 2.71; Rh 2.11 3.65 2.71; Rh -2.11 -1.21 -4.41; Rh 2.11 -1.21 -4.41; Rh 0.00 2.44 -4.41; Al -4.21 -2.43 1.49; Al 4.21 2.43 -1.85; Rh 0.00 2.43 4.64; Rh 2.10 -1.22 4.64; Rh -2.10 -1.22 4.64; Al 0.00 0.00 -5.31; Al 0.00 0.00 5.44; Al -4.21 -2.43 -3.55; Al -4.21 -2.43 3.93; Rh 0.00 -2.43 -6.09; Rh -2.11 1.22 -6.09; Rh 2.11 1.22 -6.09; Rh 4.21 2.44 -4.41; Rh 4.21 2.43 4.64; Al -2.11 -3.64 -5.29; Al 2.11 -3.64 -5.29; Al 4.21 0.00 -5.29; Rh 2.11 1.22 6.38; Rh -2.11 1.22 6.38; Rh 0.00 -2.43 6.38; Al 2.11 3.65 5.41; Al -2.11 3.65 5.41; Al -4.21 0.00 5.41; Al -6.31 -3.65 -0.04; Al -2.11 -1.21 -7.06; Al 2.11 -1.21 -7.06; Al 0.00 2.44 -7.06; Al 0.00 2.43 7.18; Al 2.11 -1.22 7.18; Al -2.11 -1.22 7.18; Rh -6.31 -3.64 -2.70; Rh 6.31 3.65 2.71; Rh -4.21 -2.43 -6.09; Rh 0.00 0.01 -7.82; Rh -4.21 -2.43 6.37; Rh 0.00 0.00 8.06; Al 4.21 2.44 -7.06; Al 4.21 2.43 7.18; Al 0.00 -2.43 -8.54; Al 2.11 1.22 -8.54; Al -2.11 1.22 -8.54; Rh -2.11 -3.64 -7.82; Rh 2.11 -3.64 -7.82; Rh 4.21 0.01 -7.82; Rh -2.11 -3.65 8.05; Rh 4.21 0.00 8.05; Al 0.00 -2.43 8.91; Al -2.11 1.22 8.91; Al 2.11 1.22 8.91; Al -4.21 -2.43 -8.54; Rh 2.11 -1.21 -9.76; Rh -2.11 -1.21 -9.76; Rh 0.00 2.44 -9.76; Rh -2.11 -1.21 9.76; Rh 2.11 -1.21 9.76; Rh 0.00 2.43 9.76; Al -4.21 -2.43 8.91; Al 0.00 0.00 10.64; Rh -6.32 -3.65 8.05; Rh 4.21 2.44 -9.76; Rh 4.21 2.43 9.76; Al 0.00 -2.43 -10.98; Al 2.11 1.22 -10.98; Al -2.11 1.22 -10.98; Al 2.11 -3.64 10.64; Al -2.11 -3.64 10.64; Al 4.21 0.00 10.64; Rh 0.00 0.01 -11.69; Rh 0.00 -2.43 11.44; Rh -2.11 1.22 11.44; Rh 2.11 1.22 11.44; Al -4.21 -2.43 -10.98; Rh -2.11 -3.64 -11.69; Rh 2.11 -3.64 -11.69; Rh -4.21 -2.43 11.44; Rh 4.21 0.01 -11.69; Al -2.11 -1.21 12.41; Al 2.11 -1.21 12.41; Al 0.00 2.44 12.41; Al 4.21 2.44 12.41"}, "run_times": ["relaxations with the learned potential PET-MAD, which propose the guest's sites, 3 runs (112 to 128 atoms): 58 to 80 s each on 16 vCPUs (AMD EPYC, Intel Xeon).", "r²SCAN relaxation, 12 runs (112 to 128 atoms): 104 to 483 s each on 8 vCPUs (AMD EPYC, AMD EPYC 9755, Intel Xeon).", "r²SCAN single point, with a search for lower electronic states, in the DFT code, 3 runs (112 to 128 atoms): 32 to 50 s each on one H100.", "r²SCAN single point, with a search for lower electronic states, in the DFT code (128 atoms): 238 s on 16 vCPUs (AMD EPYC).", "PBEsol stresses of the perfect crystal, for its lattice, in the DFT code (2 atoms): 10 s on 16 vCPUs (AMD EPYC).", "PBEsol single point, with a search for lower electronic states, in the DFT code (128 atoms): 66 s on 16 vCPUs (AMD EPYC).", "PBEsol single point, with a search for lower electronic states, in the DFT code (128 atoms): 21 s on one H100.", "RPBE stresses of the perfect crystal, for its lattice, in the DFT code (2 atoms): 8 s on 16 vCPUs (AMD EPYC).", "RPBE single point, with a search for lower electronic states, in the DFT code (128 atoms): 139 s on 16 vCPUs (Intel Xeon).", "RPBE single point, with a search for lower electronic states, in the DFT code (128 atoms): 17 s on one H200.", "r²SCAN single point, with a search for lower electronic states, in the DFT code, 3 runs (112 atoms): 775 to 1,069 s each on 8 vCPUs (Intel Xeon).", "PBEsol single point, with a search for lower electronic states, in the DFT code, 5 runs (112 atoms): 291 to 569 s each on 8 vCPUs (AMD EPYC, Intel Xeon).", "RPBE single point, with a search for lower electronic states, in the DFT code, 5 runs (112 atoms): 306 to 572 s each on 8 vCPUs (AMD EPYC, Intel Xeon).", "r²SCAN single point, with a search for lower electronic states, in the DFT code (112 atoms): 47 s on one H200."]}